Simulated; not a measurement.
{"formula": "K2ReH9", "space_group": "P-62m", "property": "relaxed structure and ground state", "method": {"name": "PBE", "program": "VASP 6.6.1", "in_general": "The crystal is relaxed with density functional theory in VASP, a plane-wave PAW code, using PBE, a GGA functional, with spin. DFT starts from a learned potential's guess (PET-MAD or PET-OMat) where that lies near the starting structure, and from the starting structure too where the guess goes far. A few collinear magnetic orders are tried wherever a moment survives, and the relaxation keeps the starting symmetry unless such an order lowers it. All this is at 0 K, for perfectly ordered crystals, without zero-point energy, spin–orbit coupling, a Hubbard U or long-range dispersion forces. VASP gives the energies, forces and stresses, and our own optimiser moves the atoms and the cell, with the stress corrected for the finite cutoff."}, "values": {"volume_Å3_per_atom": 12.44, "density_g_per_cm3": 3.04, "formation_energy_eV_per_atom": -0.269, "band_gap_eV": 5.22, "least_direct_gap_eV": 5.31, "magnetic_order": "none"}, "structure": {"cell": {"a": 9.601, "c": 5.608}, "sites": [["K", "3f", 0.4085, 0, 0], ["K", "3g", 0.7377, 0, 0.5], ["Re", "1a", 0, 0, 0], ["Re", "2d", "1/3", "2/3", 0.5], ["H", "3f", 0.8247, 0, 0], ["H", "6i", 0.1264, 0, 0.214], ["H", "6k", 0.1433, 0.5117, 0.5], ["H", "12l", 0.224, 0.6919, 0.2804]], "relaxed_in": "PBE", "starting_structure": "a measured one from the Crystallography Open Database", "before_relaxation": {"space_group": "P-62m", "cell": {"a": 9.599, "c": 5.549}, "sites": [["K", "3f", 0.4124, 0, 0], ["K", "3g", 0.7373, 0, 0.5], ["Re", "1a", 0, 0, 0], ["Re", "2d", "1/3", "2/3", 0.5], ["H", "3f", 0.825, 0, 0], ["H", "6i", 0.1288, 0, 0.2077], ["H", "6k", 0.1442, 0.5127, 0.5], ["H", "12l", 0.2238, 0.6916, 0.2805]]}}, "measured": ["Measured at an unlisted temperature: a = 9.599 Å and c = 5.549 Å (Bronger et al., Zeitschrift für anorganische und allgemeine Chemie 625, 1143, 1999; COD 1520899). The relaxed volume is 1.1% larger. In the measured cell, the relaxed fractional coordinates put every atom within 0.05 Å of its measured place."], "notes_on_the_results": {"notes": ["Relaxed K₂ReH₉: space group P-62m, 36 atoms in the primitive cell, 12.44 Å³ per atom, 3.04 g/cm³", "Neighbours: K1 has 14 H at 2.94 to 3.06 Å. K2 has 14 H at 2.70 to 3.13 Å. Re1 and Re2 have 9 H at 1.68 to 1.71 Å [ReH₉ tricapped trigonal prism]. H1 has 1 Re at 1.68 Å and 2 K at 2.93 Å. H2 and H4 have 1 Re at 1.71 Å and 3 K at 2.70 to 3.02 Å. H3 has 1 Re at 1.68 Å and 4 K (2 at 3.06, 1 at 3.10 and 1 at 3.13 Å). The shortest K–Re distance is 3.59 Å.", "Formation energy: −0.269 eV per atom, from bcc K (space group Im-3m), hcp Re (space group P6_3/mmc) and H₂ molecules.", "Magnetism: no moments survive from a start with parallel spins.", "Band gap (PBE): 5.22 eV, indirect, from L to Γ. The least direct gap is 5.31 eV, at H."]}, "run_times": {"this_calculation": ["The learned potential PET-MAD, first guess at the structure, which DFT may not use (36 atoms): 11 s on 4 vCPUs (AMD EPYC).", "VASP, PBE single point, 2 runs (36 atoms): 52 s (16 k-points, spin-polarised, light settings) and 67 s (54 k-points) on 32 vCPUs.", "The learned potential PET-OMat, finite-difference Hessian to precondition DFT's relaxation (36 atoms): 11 s on 4 vCPUs (AMD EPYC).", "VASP, PBE relaxation (36 atoms, 16 k-points, 3 steps): 2.8 min on 32 vCPUs (AMD EPYC).", "VASP, PBE single point with band energies (36 atoms, 36 k-points, bands at 81 k-points): 3.2 min on 32 vCPUs (AMD EPYC).", "Together these used 4.3 vCPU-hours."]}}